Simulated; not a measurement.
{"formula": "ScPd4Cu", "space_group": "C2/m", "property": "optical response and colour of a metal", "method": {"name": "r²SCAN", "program": "dft", "known_error": "In our tests on 21 metals, its reflectance near 633 nm missed the measured one by 4 percentage points in the median, but by 19 to 28 in copper, TiN and AuAl₂, and in an earlier test by 38 in VN."}, "notes": ["The spectrum is that of independent particles, without local fields or spin–orbit coupling. The free electrons' damping isn't calculated, but taken as 0.1 eV. The transitions between bands are smeared by 0.1 eV, and their lifetimes, which would smooth peaks and dips, are left out.", "A reflectance is a flat surface's at normal incidence, and the colour is that of its mirror reflection in daylight. They and ε are means over polarisations. The film is free-standing and has that mean ε, and the sunlight is AM1.5G. The sphere is far smaller than the wavelength, and a value for a range is a mean over photon energy.", "The lowest plasmon is taken as the first energy at which ε₁ rises through zero with an ε₂ under 2, or under 5 if that zero is sharp. The strongest peak of energy loss can lie far higher. Over 8 eV ε₁ often grazes zero, so the plasmon can be many eV wide, and another zero could have counted. Its energy hasn't been tested against measurement."], "values": {"unscreened_plasma_energy_of_free_electrons_eV": 4.38, "least_unscreened_plasma_energy_over_polarisations_eV": 3.47, "polarisation_of_plasmon_and_onset": "in the direction in which the crystal conducts best", "lowest_plasmon_eV": 8.59, "interband_onset_eV": null, "reflectance_percent": {"450 nm": 55, "550 nm": 56, "633 nm": 57, "650 nm": 57}, "permittivity_at_633_nm": {"ε1": 0.81, "ε2": 26}, "interband_ε2": {"0.5 eV": 45, "0.75 eV": 30, "1 eV": 29, "1.25 eV": 26, "1.5 eV": 24, "2 eV": 25, "3 eV": 14, "5 eV": 6.9}, "colour_CIELAB": {"L*": 80, "a*": 0, "b*": 2, "C*": 2}, "sunlight_absorbed_by_an_opaque_piece_percent": 41, "daylight_through_a_10_nm_film_percent": 20, "width_of_hyperbolic_range_eV": 0.0, "absorption_of_a_small_sphere_in_water_um2_per_um3": {"400 to 700 nm": 14, "700 to 1350 nm": 5.2}, "mean_interband_ε2_from_800_to_2500_nm": 29}, "structure": {"cell": {"a": 9.051, "b": 3.73, "c": 5.645, "beta": 108.56}, "sites": [["Sc", "2a", 0, 0, 0], ["Pd", "4i", 0.3373, 0, 0.6667], ["Pd", "4i", 0.3405, 0, 0.1802], ["Cu", "2c", 0, 0, 0.5]], "relaxed_in": "r²SCAN", "starting_structure": "a calculated one from the Alexandria database"}, "ground_state": {"method": "r²SCAN", "program": "dft", "energy_above_hull_meV_per_atom": 83, "magnetic_order": "none"}, "notes_on_the_results": {"notes": ["The free electrons' plasma energy is 4.38 eV (5.1 at 28° from c, 4.4 at 46° from a and 3.5 along b). The plasmon is given for light polarised in the direction in which the crystal conducts best. That polarisation's ε₁ first rises through zero at 1.72 eV, but with an ε₂ of 17 that is too damped to count as a plasmon. The lowest zero that is sharp, or has little loss, is the plasmon at 8.59 eV.", "For light polarised in the direction in which the crystal conducts best, the ε₂ of the transitions between bands is already over 1 at 0.3 eV, the lowest energy that is looked at, so no onset is given. A clear window, in which it stays under 1 just above the plasmon, is looked for only where the plasmon lies under 5 eV.", "At 633 nm, by axis, ε is −0.86 + 32i along b, −0.25 + 19i at 17° from c and 3.5 + 27i at 36° from a. Depending on the polarisation, the reflectance runs from 53 to 61%, a contrast of 9 points by the unrounded values.", "The absorption of a small sphere of it in water has no strong, clear peak between 0.5 and 5 eV, but rises to 77 μm² per μm³ by 5 eV. The sphere's plasmon needs ε₁ near −3.5 and a small ε₂.", "From 0.64 eV to 1.71 eV, ε₁ is negative for one polarisation and positive for another, and that is the widest of several such stretches. But to count as hyperbolic it has to be larger in size than ε₂ in both, and no such range is 0.05 eV wide. Within that stretch it comes nearest at 1.04 eV, where ε is −19 + 30i at 34° from c and 13 + 34i along b."]}, "run_times": {"this_property": ["r²SCAN single point with independent-particle optics (6 atoms, 672 k-points, 336-point k-mesh for the optics, 106 bands, k·p interpolation between the k-points): 2.2 min on 4 vCPUs (Intel Xeon)."]}}